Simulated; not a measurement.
{"title": "Ligand's decomposition on a metal, on bare Cu(111): first NH₂ is adsorbed alone; and in this step it breaks at its N–H bond", "sort": "ligand's decomposition on a metal", "process": "Steps of this sort occur in chemical vapour and atomic layer deposition. These molecules and this surface are one of many combinations that were calculated for comparison, and need not be a working process.", "equation": "NH₂* → NH* + H*", "notation": "A star marks what is bound to the surface.", "surface": "bare Cu(111), carrying the product of NH₃ → NH₂* + H", "molecules": ["NH₃, ammonia"], "series": [{"series": "on several surfaces: first NH₂ is adsorbed alone; and in this step it breaks at its N–H bond", "what_changes": "the surface", "here": "bare Cu(111)"}], "method": {"slab": "The slab was cut from the bulk crystal, with 4 atomic layers. The lowest 2 are held at the bulk's places. The cell has r²SCAN+rVV10's own lattice constants. For this record DFT relaxed all but the 32 held atoms of the slab's 67 (Cu₆₄NH₂), in a periodic cell of 10.07 by 10.07 Å at 120° (0.88 nm²) that is 20 Å high.", "dft": "Plane-wave PAW DFT in our DFT code, with a cutoff of 510 eV (around which the plane waves fade out), a 4×4 mesh of k-points shifted from Γ by 0.5 and 0.5 of a step, Gaussian smearing of 0.2 eV and a dipole correction. Structures were converged on r²SCAN+rVV10's own forces, to 0.03 eV/Å unless a doubt says otherwise, by our optimiser, in which a learned potential only chooses the next point. Each energy is then a single point with a search for lower electronic states, magnetic ones included. The values in rev-vdW-DF2 and RPBE are such single points on r²SCAN+rVV10's structures, and not those methods' own minima or saddles. RPBE has no dispersion term, so can put a state that dispersion binds, as it does a large adsorbed molecule, far too high.", "search": "Paths were searched with the potential PET-MAD (PET-MAD-S 1.6, learned from r²SCAN without spin), with D3(BJ) added. From 6 choices of reacting atoms it relaxed 194 poses with the bonds half made, tried to climb from 6 of them to saddles, and drove the bonds from 20 other starts, and found 20 paths, repeats included. The choices were of these sorts: with the ligand's H brought to a Cu atom bonded to nine Cu and one N; with the ligand's H brought to a Cu atom bonded to nine Cu. A second learned potential made 126 further searches for saddles. 10 of the lowest paths were then tried in DFT. The record gives one that runs downhill from the gas if there is one, and otherwise the lowest, preferring those without side reactions. Each saddle has a negative curvature in DFT, and was followed down on both sides. A lower path, or another reaction altogether, may exist. For the product, DFT also began from a like step's form, with this step's elements put in and relaxed on a learned potential.", "zero_point_terms": "They are harmonic, from the vibrations of 6 atoms at and around the reacting bonds, with all the others held. Each is for r²SCAN+rVV10's own states, and needn't suit a method whose value is between others.", "warnings": "The optimiser's points go through the program's interface for dynamics, which can warn of a trajectory's energy whenever the search jumps to an unrelated structure. A real change of electronic state at a given structure shows against its single point, and is then listed as a doubt."}, "known_errors": ["This sort of step hasn't been checked against measurements. Where 17 of our saddles' energies from the gas were set against experiments, mostly for small molecules on silicon and metals, r²SCAN+rVV10 was off by 0.38 eV on average (70% of their mean size), and too low in 16. On the same structures the error was 0.30 eV (55%) in rev-vdW-DF2, 0.28 eV (51%) in RPBE.", "In 97 random steps of this kind, searched with one potential, a second search with twice the tries found a path more than 0.1 eV lower, or one with no barrier, in 16, where barriers averaged 0.9 eV. Three slower ones hadn't ended, and neither search can find a mechanism that wasn't among its routes.", "On our structures, mostly of non-metals, VASP's single points repeated 133 of r²SCAN+rVV10's barriers to 0.008 eV on average (1% of their mean size), and 159 reaction energies to 0.012 eV (1%). A finer k-mesh moved such values by under 0.01 eV on average (under 1%), and by 0.17 eV at most.", "Energies are electronic ones, extrapolated to no smearing, with no zero-point, thermal or entropy terms and no spin–orbit coupling. They hold for this slab and coverage, and the slab's size wasn't varied for this case."], "reacting_bonds": {"site_and_mechanism": "with the ligand's H brought to a Cu atom bonded to nine Cu", "bonds_to_break": ["N65–H66"], "pairs_that_the_search_drew_together": ["H66–Cu59"], "bonds_free_to_break_or_stay": ["N65–Cu60", "N65–Cu64"]}, "outcome": "One saddle was found on the path.", "values": [{"quantity": "barrier", "definition": "The energy of the saddle less that of the surface before the step.", "eV": {"r²SCAN+rVV10": 1.42, "rev-vdW-DF2": 1.43, "RPBE": 1.57}, "agreement": "The slab's 2 methods with dispersion span 0.01 eV, or 1% of r²SCAN+rVV10's value.", "zero_point_term_to_add_eV": {"r²SCAN+rVV10": -0.2}}, {"quantity": "reverse barrier", "definition": "The energy of the saddle less that of the path's end.", "eV": {"r²SCAN+rVV10": 0.96, "rev-vdW-DF2": 0.86, "RPBE": 0.87}, "agreement": "The slab's 2 methods with dispersion span 0.10 eV, or 10% of r²SCAN+rVV10's value.", "zero_point_term_to_add_eV": {"r²SCAN+rVV10": -0.06}}, {"quantity": "reaction energy", "definition": "The energy of the path's end less that of the surface before the step. It's negative where the step releases energy. The product is the minimum in which this path ends, and may not be the lowest.", "eV": {"r²SCAN+rVV10": 0.46, "rev-vdW-DF2": 0.57, "RPBE": 0.71}, "agreement": "The slab's 2 methods with dispersion agree on the sign, and span 0.11 eV, or 24% of r²SCAN+rVV10's value. RPBE, without dispersion, has the same sign as r²SCAN+rVV10.", "zero_point_term_to_add_eV": {"r²SCAN+rVV10": -0.14}}, {"quantity": "reaction energy to the lowest product found", "definition": "The same equation's energy, to the lowest product found, which DFT relaxed from a form that this or a like step had reached. This case's series take this value. In it N65 is bonded to H66, Cu60, Cu64 and Cu59; H67 is bonded to Cu61, Cu62 and Cu50.", "eV": {"r²SCAN+rVV10": 0.3, "rev-vdW-DF2": 0.42, "RPBE": 0.53}, "agreement": "The slab's 2 methods with dispersion agree on the sign, and span 0.12 eV, or 40% of r²SCAN+rVV10's value. RPBE, without dispersion, has the same sign as r²SCAN+rVV10."}], "rate_constants": {"about": "log₁₀ of rates in s⁻¹ over one saddle at one site, by harmonic transition-state theory. Each takes its method's energies, and r²SCAN+rVV10's quantum vibrations of the atoms that the zero-point terms cover, with those under 50 cm⁻¹ raised to that. The spread is that of the methods with dispersion. It isn't the whole error, since tunnelling, other paths, anharmonic motion and the other atoms' entropy are left out. None is given where a barrier is too low for the theory, or from a molecule that the method binds by under 3kT. They haven't been checked against measurements, and aren't rates of growth or etching.", "tables": [{"of": "From the surface before the step over the saddle.", "rates": [{"celsius": 100, "log10_per_second": {"r²SCAN+rVV10": -3.8, "rev-vdW-DF2": -4.0, "RPBE": -5.9}, "spread_in_decades": 0.2}, {"celsius": 200, "log10_per_second": {"r²SCAN+rVV10": -0.3, "rev-vdW-DF2": -0.4, "RPBE": -1.9}, "spread_in_decades": 0.1}, {"celsius": 300, "log10_per_second": {"r²SCAN+rVV10": 2.1, "rev-vdW-DF2": 1.9, "RPBE": 0.7}, "spread_in_decades": 0.2}, {"celsius": 400, "log10_per_second": {"r²SCAN+rVV10": 3.7, "rev-vdW-DF2": 3.6, "RPBE": 2.5}, "spread_in_decades": 0.1}]}, {"of": "Backwards from the path's end over the saddle.", "rates": [{"celsius": 100, "log10_per_second": {"r²SCAN+rVV10": 0.8, "rev-vdW-DF2": 2.2, "RPBE": 2.1}, "spread_in_decades": 1.4}, {"celsius": 200, "log10_per_second": {"r²SCAN+rVV10": 3.5, "rev-vdW-DF2": 4.6, "RPBE": 4.5}, "spread_in_decades": 1.1}, {"celsius": 300, "log10_per_second": {"r²SCAN+rVV10": 5.2, "rev-vdW-DF2": 6.1, "RPBE": 6.1}, "spread_in_decades": 0.9}, {"celsius": 400, "log10_per_second": {"r²SCAN+rVV10": 6.5, "rev-vdW-DF2": 7.2, "RPBE": 7.2}, "spread_in_decades": 0.7}]}]}, "states": {"about": "All of these are r²SCAN+rVV10's, unless a key names another method. An atom's number is its place in the cell, and a bonded neighbour is any atom within about 1.3 times the sum of the covalent radii, which at a saddle can be a mere contact. Energies count from the surface before the step, with any arriving gas far away. An imaginary wavenumber is from DFT's curvature along a direction that the optimiser's model gave, so its size is a lower limit. Stiff vibrations are the harmonic ones above 1300 cm⁻¹, of the atoms around the reacting bonds alone. A d band's centre is taken from 10 eV below the Fermi level to 5 eV above. The dipole is the whole cell's, and is positive where its positive end is on top.", "in_order": [{"state": "the surface before the step", "is": "a minimum", "energy_eV": 0.0, "lengths_Å": {"N65–H66": 1.01, "H66–Cu59": 2.67, "N65–Cu60": 1.96, "N65–Cu64": 1.96}, "stiff_vibrations_per_cm": [1553, 3455, 3536], "bonded_neighbours_Å": {"Cu59": "9 Cu at 2.44 to 2.61", "Cu60": "N65 1.96, 9 Cu at 2.50 to 2.61", "Cu64": "N65 1.96, 9 Cu at 2.50 to 2.61", "N65": "H66 1.01, H67 1.02, Cu60 1.96, Cu64 1.96", "H66": "N65 1.01"}, "bader_charges_e": {"Cu59": 0.01, "Cu60": 0.21, "Cu64": 0.21, "N65": -1.19, "H66": 0.37}, "work_function_eV": 4.48, "d_band_centres_from_the_fermi_level_eV": {"Cu59": -2.69, "Cu60": -2.8, "Cu64": -2.8}, "dipole_e_Å": 0.22}, {"state": "the path's start", "is": "a minimum", "energy_eV": 0.0, "lengths_Å": {"N65–H66": 1.02, "H66–Cu59": 2.58, "N65–Cu60": 2.77, "N65–Cu64": 1.96}, "other_bonds_since_the_reactants": "Cu59–N65 formed"}, {"state": "the saddle", "is": "a saddle", "energy_eV": 1.42, "lengths_Å": {"N65–H66": 1.6, "H66–Cu59": 1.62, "N65–Cu60": 1.93, "N65–Cu64": 1.91}, "imaginary_wavenumber_per_cm": 1132, "stiff_vibrations_per_cm": [1332, 3495], "bonded_neighbours_Å": {"Cu59": "H66 1.62, N65 1.97, 9 Cu at 2.44 to 2.79", "Cu60": "N65 1.93, 9 Cu at 2.49 to 2.65", "Cu64": "N65 1.91, 9 Cu at 2.42 to 2.79", "N65": "H67 1.02, Cu64 1.91, Cu60 1.93, Cu59 1.97", "H66": "Cu59 1.62, Cu63 1.78"}, "bader_charges_e": {"Cu59": 0.23, "Cu60": 0.21, "Cu64": 0.23, "N65": -1.12, "H66": -0.02}, "work_function_eV": 4.6, "dipole_e_Å": 0.17, "other_bonds_since_the_reactants": "Cu63–H66 formed"}, {"state": "the path's end", "is": "a minimum", "energy_eV": 0.46, "lengths_Å": {"N65–H66": 2.85, "H66–Cu59": 1.79, "N65–Cu60": 1.86, "N65–Cu64": 1.88}, "stiff_vibrations_per_cm": [3511], "bonded_neighbours_Å": {"Cu59": "H66 1.79, N65 1.92, 9 Cu at 2.49 to 2.68", "Cu60": "N65 1.86, 9 Cu at 2.45 to 2.71", "Cu64": "N65 1.88, 9 Cu at 2.45 to 2.71", "N65": "H67 1.01, Cu60 1.86, Cu64 1.88, Cu59 1.92", "H66": "Cu58 1.65, Cu63 1.74, Cu59 1.79"}, "bader_charges_e": {"Cu59": 0.33, "Cu60": 0.23, "Cu64": 0.23, "N65": -1.18, "H66": -0.29}, "work_function_eV": 4.69, "dipole_e_Å": 0.13, "other_bonds_since_the_reactants": "Cu58–H66, Cu59–N65 and Cu63–H66 formed"}]}, "structures": {"about": "Positions in Å of the reacting groups and the atoms that hold them, with the vacuum along +z. The slab is periodic in its plane, so two bonded atoms may be printed a cell apart. The minima and saddles are r²SCAN+rVV10's.", "the path's start": "Cu58 8.82 -0.75 12.13; Cu59 7.54 1.42 12.27; Cu60 6.23 3.67 12.08; Cu63 10.13 1.42 12.08; Cu64 8.83 3.66 12.26; N65 8.15 2.56 13.74; H66 8.85 2.16 14.36; H67 7.44 2.97 14.34", "the saddle": "Cu58 8.81 -0.75 12.14; Cu59 7.50 1.35 12.21; Cu60 6.25 3.64 12.24; Cu63 10.06 1.44 12.17; Cu64 8.90 3.76 12.19; N65 7.64 2.93 13.37; H66 8.68 1.71 13.26; H67 7.64 2.94 14.39", "the path's end": "Cu58 8.81 -0.76 12.16; Cu59 7.56 1.39 12.33; Cu60 6.18 3.68 12.22; Cu63 10.09 1.42 12.18; Cu64 8.89 3.70 12.20; N65 7.53 3.04 13.32; H66 8.92 0.56 13.14; H67 7.57 3.07 14.33"}, "run_times": ["search for the lowest product with the learned potential PET-MAD and D3(BJ), 2 runs (67 to 68 atoms): 176 to 280 s each on 16 vCPUs (AMD EPYC).", "first guesses at the step's saddles with the learned potential PET-MAD and D3(BJ), 2 runs (67 to 68 atoms): 143 to 253 s each on 16 vCPUs (AMD EPYC, Intel Xeon).", "relaxations with a learned potential, and not DFT, 2 runs (67 atoms): 5 to 14 s each on one shared H100.", "checks of the proposed structures with the learned potential PET-MAD and D3(BJ), 3 runs (67 to 68 atoms): 19 to 49 s each on 8 vCPUs (AMD EPYC).", "r²SCAN+rVV10 relaxation in our DFT code, with the learned potential PET-MAD choosing the steps, 10 runs (64 to 67 atoms): 66 to 276 s each on 16 vCPUs (AMD EPYC, Intel Xeon, Intel Xeon 6975P-C).", "r²SCAN+rVV10 single point in our DFT code, with a search for lower electronic states, 13 runs (64 to 67 atoms): 377 to 1,416 s each on 16 vCPUs (AMD EPYC, AMD EPYC 9755, Intel Xeon).", "r²SCAN+rVV10 relaxation of a molecule in our DFT code, with the learned potential PET-MAD choosing the steps (4 atoms): 14 s on 8 vCPUs (AMD EPYC).", "r²SCAN+rVV10 single point of a molecule in our DFT code, with a search for lower electronic states (4 atoms): 14 s on 8 vCPUs (AMD EPYC).", "search for the step's paths with the learned potential PET-MAD and D3(BJ) (67 atoms): 2,141 s on 16 vCPUs (AMD EPYC).", "searches for saddles and their ends with a learned potential, and not DFT, 3 runs (67 atoms): 5 to 45 s each on one shared H100.", "turning groups about their bonds, with no energies: 2 s on 4 vCPUs (AMD EPYC).", "r²SCAN+rVV10 search for saddles and their ends in our DFT code, with the learned potential PET-MAD choosing the steps (67 atoms): 3,277 s on 16 vCPUs (Intel Xeon).", "rev-vdW-DF2 single point in our DFT code, with a search for lower electronic states, 2 runs (67 atoms): 337 to 701 s each on 16 vCPUs (AMD EPYC, AMD EPYC 9755).", "RPBE single point in our DFT code, with a search for lower electronic states, 2 runs (67 atoms): 436 to 588 s each on 16 vCPUs (AMD EPYC 9755, Intel Xeon).", "rev-vdW-DF2 single points on 2 structures in our DFT code, with a search for lower electronic states (67 atoms): 616 s on 16 vCPUs (AMD EPYC).", "RPBE single points on 2 structures in our DFT code, with a search for lower electronic states (67 atoms): 607 s on 16 vCPUs (Intel Xeon).", "r²SCAN+rVV10 force constants by finite differences in our DFT code, 3 runs (67 atoms): 778 to 3,383 s each on 16 vCPUs (AMD EPYC, AMD EPYC 9755, Intel Xeon)."]}